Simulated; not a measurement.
{"formula": "Cs2GeO2S", "space_group": "C2/m", "property": "spin–orbit splittings at the band edges", "method": {"name": "r²SCAN with spin–orbit coupling", "program": "dft", "known_error": "In our tests on 11 semiconductors with no atom heavier than tellurium, r²SCAN's split-off energies were typically 5% under the measured ones (in Carrier and Wei, arXiv:cond-mat/0403409), while its gaps are usually too narrow, and its spin splittings have had only one test against measurement (Sakano et al., arXiv:1205.3005)."}, "notes": ["The bands, and so the gap, were made self-consistent with spin–orbit coupling, with no atom moved.", "The crystal has an inversion, which with time reversal keeps every level twofold, so no band's spins are split.", "The remaining notes are on the crystal's structure and ground state.", "The gap in r²SCAN+rVV10 is typically 20 to 30% too narrow, by our tests."], "values": {"r²SCAN_gap_without_the_coupling_eV": 3.69, "r²SCAN_gap_with_the_coupling_eV": 3.69, "valence_top_at": "Γ", "conduction_bottom_at": "Γ", "valence_spin_splitting_meV": 0, "valence_spin_splitting_coefficient_α_eV_Å": 0, "conduction_spin_splitting_meV": 0, "conduction_spin_splitting_coefficient_α_eV_Å": 0}, "structure": {"cell": {"a": 13.242, "b": 6.828, "c": 8.967, "beta": 127.92}, "sites": [["Cs", "4i", 0.0864, 0, 0.3104], ["Cs", "4i", 0.3524, 0, 0.2481], ["Ge", "4i", 0.3887, 0, 0.8241], ["O", "4g", 0, 0.3142, 0], ["O", "4i", 0.3831, 0, 0.6281], ["S", "4i", 0.2065, 0, 0.7728]], "relaxed_in": "r²SCAN+rVV10", "starting_structure": "a calculated one from the Open Quantum Materials Database"}, "ground_state": {"method": "r²SCAN+rVV10", "program": "dft", "energy_above_hull_meV_per_atom": 32, "magnetic_order": "none"}, "notes_on_the_results": {"notes": ["Without the coupling, neither edge is a threefold level that lies clear of the other bands, so no split-off energy is given."]}, "run_times": {"this_property": ["r²SCAN single point, 2 runs (12 atoms): 13 s (36 k-points) and 36 s (135 k-points) on 4 vCPUs (Intel Xeon).", "r²SCAN single point with band energies (12 atoms, 36 k-points, bands at 68 k-points): 9 s on 16 vCPUs (Intel Xeon).", "r²SCAN single point with band energies (12 atoms, 36 k-points, bands at 11 k-points): 20 s on 4 vCPUs (Intel Xeon).", "r²SCAN+SOC single point with band energies (12 atoms, 36 k-points, with a search for the band edges over many further k-points): 32 s on 16 vCPUs (Intel Xeon).", "Together these used 16 vCPU-minutes."]}}